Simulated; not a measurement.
{"formula": "Ca3LaIn4", "space_group": "P4/mmm", "property": "relaxed structure and formation energy", "method": {"name": "r²SCAN", "program": "dft", "known_error": "On alloys and other crystals with few anions or none in our tests, it missed measured formation enthalpies by 0.05 eV per atom and volumes by 1.5% on average. Its competing phases and elements may have used any of our builds. Put on one zero, their energies agreed within 0.13 meV per atom in nine of ten, but about one magnetic run in fifty ended in another state."}, "notes": ["The hull is built from a list of measured and predicted phases of these elements, in the same method. Most of those were relaxed by a learned potential and then loosely by DFT, which in a few left the potential's cell as it was.", "The states at the Fermi level are averaged over about 0.1 eV.", "A label such as Ca1 counts that element's sites, in the structure's order.", "The formation energy is relative to fcc Ca, double hcp La and tetragonal In."], "values": {"formation_energy_eV_per_atom": -0.597, "energy_above_hull_meV_per_atom": 8, "cohesive_energy_eV_per_atom": 3.07, "band_gap_eV": 0.0, "states_at_fermi_level_per_eV_per_atom": 0.48, "unenhanced_sommerfeld_coefficient_mJ_per_K2_per_mol_of_atoms": 1.12, "density_g_per_cm3": 5.15, "volume_Å3_per_atom": 28.95, "magnetic_order": "none", "dimensions_of_bonding": 3, "is_polar": false, "nearest_neighbours_Å": {"Ca–In": 3.31, "La–In": 3.44}, "neighbours": {"Ca1": "8 In at 3.34 Å and 6 Ca (2 at 3.81 and 4 at 3.85 Å)", "Ca2": "8 In (4 at 3.31 and 4 at 3.32 Å), 5 Ca (1 at 3.81 and 4 at 3.85 Å) and 1 La at 3.99 Å", "La": "8 In at 3.44 Å, 4 La at 3.85 Å and 2 Ca at 3.99 Å", "In1": "8 Ca (4 at 3.31 and 4 at 3.34 Å)", "In2": "4 Ca at 3.32 Å and 4 La at 3.44 Å"}, "shortest_distances_of_other_pairs_Å": {"In–In": 3.76}, "lowest_mixture_of_other_formulas": [{"formula": "CaIn", "space_group": "I4/mmm", "share_of_atoms": 0.75, "formation_energy_eV_per_atom": -0.586, "structure_is_from": "the Materials Project"}, {"formula": "LaIn", "space_group": "I4/mmm", "share_of_atoms": 0.25, "formation_energy_eV_per_atom": -0.66, "structure_is_from": "our own calculations"}], "energy_above_that_mixture_meV_per_atom": 8}, "structure": {"cell": {"a": 3.855, "c": 15.583}, "sites": [["Ca", "1a", 0, 0, 0], ["Ca", "2g", 0, 0, 0.2442], ["La", "1b", 0, 0, 0.5], ["In", "2h", 0.5, 0.5, 0.1241], ["In", "2h", 0.5, 0.5, 0.3654]], "relaxed_in": "r²SCAN", "before_relaxation": {"source": "a guess, made by putting other elements into a known structure and scaling its cell", "space_group": "P4/mmm", "cell": {"a": 3.863, "c": 15.714}, "sites": [["Ca", "1a", 0, 0, 0], ["Ca", "2g", 0, 0, 0.2517], ["La", "1b", 0, 0, 0.5], ["In", "2h", 0.5, 0.5, 0.1271], ["In", "2h", 0.5, 0.5, 0.3787]]}}, "notes_on_the_results": {"notes": ["DFT reaches this structure both by itself and after a learned potential has taken the relaxation's first steps. No distortion of lower symmetry was looked for, except any that an order of spins or orbitals brings, so the crystal may be unstable against one.", "Another structure of this formula, one from Alexandria in space group R-3m, is level with the crystal, and has nearly the same volume.", "No lower state came from starting with parallel or opposed spins."]}, "run_times": {"relaxation_and_ground_state": ["The learned potential PET-MAD, first guess at the structure, which DFT may not use (8 atoms): 15 s on 4 vCPUs (AMD EPYC).", "r²SCAN single point, 9 runs (8 atoms): from 12 s (243 k-points, light settings) to 33 s (243 k-points, spin-polarised, light settings) on 4 vCPUs (Intel Xeon), summing to 3.0 min.", "r²SCAN single point, 3 runs (16 atoms, spin-polarised, light settings): from 6 s (100 k-points) to 29 s (128 k-points) on 16 vCPUs, summing to 54 s.", "r²SCAN relaxation, 2 runs (8 atoms, 4 steps): 15 s (196 k-points) and 20 s (64 k-points) on 4 vCPUs (Intel Xeon).", "r²SCAN single point with band energies (8 atoms, 196 k-points, bands at 111 k-points): 9 s on 16 vCPUs (Intel Xeon).", "Together these used 32 vCPU-minutes."]}}